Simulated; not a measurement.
{"formula": "GaAl2Sb3", "space_group": "Cc", "property": "lattice thermal conductivity", "of": {"temperature_K": 600}, "method": {"name": "the phonons' Boltzmann equation with three-phonon, four-phonon and isotope scattering, and wave-like tunnelling between branches, on forces from r²SCAN+rVV10", "program": "The DFT code, phono3py 4.13 and FourPhonon 1.3, with our own scripts for the force constants", "known_error": "In our test of r²SCAN near 300 K on 44 crystals that are bonded in three dimensions, it lay typically 13% above single crystals' measured values and 50% above polycrystals', and one in ten was off by a factor of 2."}, "notes": ["Ga and Al are ordered here on sites with like surroundings, over which a real sample may mix them at random. The conductivity is the ordered model's. Scattering by disorder is left out, so the disordered alloy's may be several times lower, above all where it mixes unlike masses.", "The conductivity is a mean over directions, for the perfect lattice as it is at 0 K, whether or not that survives to this temperature.", "The force constants were fitted to the forces in 142 randomly displaced supercells, with Born charges found by perturbation theory with r²SCAN.", "The strongest bonds set the cubic forces' share, which says little of a loosely held atom.", "The carriers' medians are weighted by the heat that each mode carries, and that of the free path needn't be the product of the other two. These medians follow whichever modes still carry the heat, so more scattering can raise them.", "Branches are counted from the lowest at each wavevector.", "The phonons' mesh has 810 wavevectors, and a listed mode's share of the heat is that of all its equivalent wavevectors together. The modes nearest Γ also stand for the longer waves that the mesh misses, so their shares, and those of the lowest frequencies, depend on the mesh. The four-phonon rates are sampled at random, so the lifetime and share of a mode that is scattered mostly that way can be far off.", "Tunnelling between branches is in the conductivity, and is left out of the shares of the heat and of the medians.", "The grains' walls are taken to scatter every phonon. The values by axis within one grain have the bulk crystal's tunnelling.", "This cell is nearly made up of copies of a smaller one, whose branches it folds together, so tunnelling's share isn't settled. In our test, on structures that a learned potential relaxed and with its forces, practically pure MgO, Si and AlN in cells of 16 to 64 atoms got 11 to 25% less conductivity than in their own cells, and up to 22% of it counted as tunnelling, against under 1%.", "An element's sites are numbered in the order in which the structure lists them.", "Wavevectors q are in the reciprocal axes of the conventional cell.", "The values leave out spin–orbit coupling.", "The remaining notes are on the crystal's structure and ground state.", "The gap in r²SCAN+rVV10 is typically 20 to 30% too narrow, by our tests.", "With spin–orbit coupling a gap in r²SCAN+rVV10 is usually too narrow, so it needn't be nearer the real one than the gap without."], "structure": {"cell": {"a": 7.518, "b": 13.024, "c": 7.519, "beta": 109.38}, "sites": [["Ga", "4a", 0, 0.0828, 0], ["Al", "4a", -0.0003, 0.2496, 0.5], ["Al", "4a", 0.0005, 0.4165, 1.0003], ["Sb", "4a", 0.1244, 0.0826, 0.3736], ["Sb", "4a", 0.1244, 0.2489, 0.8752], ["Sb", "4a", 0.1266, 0.4166, 0.3756]], "relaxed_in": "r²SCAN+rVV10", "starting_structure": "a calculated one from the Alexandria database"}, "values": {"conductivity_W_per_m_K": 17, "conductivity_by_axis_W_per_m_K": {"a": 17, "b": 17, "c": 17}, "principal_conductivities_W_per_m_K": [17, 17, 18], "isotopically_pure_conductivity_W_per_m_K": 17, "conductivity_in_100_nm_grains_W_per_m_K": 5.3, "conductivity_by_axis_within_one_100_nm_grain_W_per_m_K": {"a": 5.4, "b": 5.0, "c": 5.3}, "frequency_below_which_heat_is_carried_in_100_nm_grains_cm-1": {"50%": 55, "90%": 109}, "percent_of_heat_by_the_lowest_three_branches_in_100_nm_grains": 50, "lattice_thermal_diffusivity_mm2_per_s": 12, "isochoric_heat_capacity_MJ_per_m3_K": 1.4, "heat_carriers": {"median_free_path_nm": 520, "median_speed_km_per_s": 2.5, "median_lifetime_ps": 210, "percent_of_heat_capacity_that_carries_half_the_heat": 0.59}, "frequency_below_which_heat_is_carried_cm-1": {"50%": 34, "90%": 82}, "percent_of_heat_by_frequency_cm-1": {"0 to 20": 12, "20 to 40": 52, "40 to 60": 20, "60 to 80": 5, "80 to 100": 6, "100 to 120": 3, "over 120": 2}, "percent_of_heat_by_branch": {"1": 29, "2": 29, "3": 23, "4": 2, "5": 2, "6": 1, "7 to 36": 14}, "modes_that_carry_the_most_heat": [{"branch": 3, "at": "q = (0, 1/5, 1/9)", "equivalent_wavevectors": 4, "frequency_cm-1": 33, "speed_km_per_s": 4.4, "lifetime_ps": 350, "percent_of_heat": 3.7}, {"branch": 3, "at": "q = (1/9, 1/5, 0)", "equivalent_wavevectors": 4, "frequency_cm-1": 33, "speed_km_per_s": 4.5, "lifetime_ps": 260, "percent_of_heat": 2.7}, {"branch": 3, "at": "q = (0, 1/5, 0)", "equivalent_wavevectors": 2, "frequency_cm-1": 24, "speed_km_per_s": 4.6, "lifetime_ps": 390, "percent_of_heat": 2.6}, {"branch": 3, "at": "q = (1/9, 0, 0)", "equivalent_wavevectors": 2, "frequency_cm-1": 26, "speed_km_per_s": 4.9, "lifetime_ps": 340, "percent_of_heat": 2.5}, {"branch": 3, "at": "q = (1/9, 1/5, −1/9)", "equivalent_wavevectors": 4, "frequency_cm-1": 38, "speed_km_per_s": 4.7, "lifetime_ps": 210, "percent_of_heat": 2.4}, {"branch": 3, "at": "q = (0, 0, 1/9)", "equivalent_wavevectors": 2, "frequency_cm-1": 26, "speed_km_per_s": 4.8, "lifetime_ps": 290, "percent_of_heat": 2.1}, {"branch": 3, "at": "q = (1/9, 0, −1/9)", "equivalent_wavevectors": 2, "frequency_cm-1": 25, "speed_km_per_s": 4.2, "lifetime_ps": 330, "percent_of_heat": 1.8}, {"branch": 1, "at": "q = (1/9, 1/5, 0)", "equivalent_wavevectors": 4, "frequency_cm-1": 18, "speed_km_per_s": 2.8, "lifetime_ps": 370, "percent_of_heat": 1.6}], "heat_capacity_weighted_anharmonic_linewidth_percent_of_frequency": 1.1, "cubic_forces_at_classical_thermal_displacements_percent_of_harmonic": 24, "four_phonon_percent_of_heat_carrying_phonons_scattering": 29, "tunnelling_percent_of_conductivity": null}, "ground_state": {"method": "r²SCAN+rVV10", "program": "dft", "energy_above_hull_meV_per_atom": 3, "magnetic_order": "none"}, "notes_on_the_results": {"notes": ["The direction of the lowest principal value lies 15° from c.", "The conductivity would be 52% higher without four-phonon scattering, and 1% higher in the relaxation-time approximation.", "Our own correction for the longest sound waves, which phono3py's mesh samples poorly, gives 13% of the conductivity.", "Tunnelling isn't calculated again for the mean values without four-phonon scattering, with one isotope of each element and in grains, but is held at 0.21 W/(m K).", "By the fitted force constants, the lowest optical mode at Γ is 48 cm⁻¹, moving the atoms mostly along b, with 74% of its kinetic energy on Sb (26% on Sb2 and 25% on Sb1) and 17% on Ga; and the lowest mode of the waves that double the cell, at q = (0, 0, 1/2), is 41 cm⁻¹, with 74% of its kinetic energy on Sb (25% on Sb1 and 25% on Sb2) and 17% on Ga.", "A separate calculation of its harmonic spectrum, by frozen waves, found no imaginary mode at its own wavevectors."]}, "run_times": {"this_property": ["Drawing of randomly displaced supercells: 2 s on 4 vCPUs (AMD EPYC).", "r²SCAN+rVV10 single point, 146 runs: from 8 s (36 atoms, 6 k-points) to 56 s (60 atoms, 18 k-points) on 16 vCPUs (AMD EPYC), summing to 37 min.", "r²SCAN DFPT permittivity and Born charges with their ground state (12 atoms, 4×4×4 k-mesh, 6×6×6 k-mesh for the density and further k-points of its own for the field's response): 4.2 min on 16 vCPUs (AMD EPYC).", "phono3py and FourPhonon, phonon Boltzmann transport with three-phonon scattering and randomly sampled four-phonon processes, after a fit of force constants to given forces (12 atoms, 810 three-phonon q-points): 8.7 min on 16 vCPUs (AMD EPYC).", "Together these used 13 vCPU-hours."]}}